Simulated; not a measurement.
{"guest": "Mg", "face": "tetragonal MoSi₂(110)", "about": "Mg in place of Si, from the face inwards. That bears on whether it gathers at the face of a growing film of MoSi2, or is buried in it. The face was cut from the crystal with a = 3.22, c = 7.87 Å, with Mo and Si outermost.", "method": "Plane-wave PAW DFT in VASP 6.6.1, with its usual datasets at 450 eV. rev-vdW-DF2 made the structures, from the proposals of the learned potential PET-MAD. RPBE, BEEF-vdW and r²SCAN+rVV10 are single points on those, with all lengths scaled to each one's own lattice. The face is an ideal one, in a small cell with no other defect, and energies are electronic unless they say otherwise. The slab is Mo18Si36, 11.4 Å thick with its lowest 18 atoms held, in a cell of 0.54 nm² by 24.9 Å. Its k-mesh is 3×3 for structures and 5×5 for energies, which are extrapolated from a Gaussian smearing of 0.2 eV, and have a dipole correction. The slab's runs have no spin, and each state was tested for a magnet from one start in rev-vdW-DF2. Against rev-vdW-DF2's, lengths are +0.5% in RPBE, +0.0% in BEEF-vdW, -0.5% in r²SCAN+rVV10. The guest is counted from solid Mg, and the atom that it replaces from solid Si, which needn't be in equilibrium with this compound.", "search": "One Si atom was replaced in each of 3 of its planes. At each site, PET-MAD relaxed 32 starts up to 1.5 Å off the site, and DFT the lowest one or two that stayed within 2.4 Å of it and left the other atoms on theirs. Any structure in which whole planes of the film had slid was set aside, even if lower, since these values are for the unfaulted film. The guest may be lower between the atoms, on top of the face, or where a neighbour has filled the site, none of which is sought here, and nor is any barrier.", "known_errors": ["Our check against measurements, mostly quoted ones, had only lone atoms in pure metals, with no halogen and only two on a lattice site. It added the interstitials' zero-point energies. For the deepest H's energy against the enthalpy of solution in the bulk, in 14 cases (H), rev-vdW-DF2 was off by a mean 0.11 eV (24% of their mean size), and by 21% in the changes between them, which met our mark. The first figure is 42% in RPBE, 52% in BEEF-vdW and 23% in r²SCAN+rVV10. For the face's state against the deepest, beside the enthalpy of segregation, in 15 cases (C, S, Si and H), rev-vdW-DF2 was off by a mean 0.29 eV (23% of their mean size), and by 56% in the changes between them, which missed our mark. The first figure is 25% in RPBE, 25% in BEEF-vdW and 30% in r²SCAN+rVV10. Those on a lattice site were off by 0.70 eV (50%) and 0.75 eV (79%), against measurements that we had marked beforehand as weak.", "In random samples, the differences between a case's states and tops moved by a mean 0.01 eV (1% of their mean size) and at most 0.10 eV, in 174 cases, with two more k-points each way in rev-vdW-DF2. Lone atoms' formation energies then moved by a mean 0.01 eV (1% of their mean size) and at most 0.14 eV, in 171 cases. The Bader charges' grid wasn't tested.", "Our DFT code, a second code with its own datasets, differed on the energies between states and tops by a mean 0.02 eV (1% of their mean size) and at most 0.14 eV, in 122 cases, and in r²SCAN+rVV10 by a mean 0.02 eV (1% of their mean size) and at most 0.15 eV, in 122 cases. It didn't repeat the formation energies.", "On lattice sites, a larger slab moved those differences in rev-vdW-DF2 by a mean 0.11 eV (13% of their mean size) and at most 0.53 eV, in 18 cases, and the formation energies by a mean 0.09 eV (5% of their mean size) and at most 0.59 eV, in 20 cases.", "Between the atoms, a larger slab moved those differences in rev-vdW-DF2 by a mean 0.08 eV (4% of their mean size) and at most 0.37 eV, in 9 cases, and the formation energies by a mean 0.05 eV (4% of their mean size) and at most 0.20 eV, in 9 cases.", "With three times the starts, on the same potential, 1 of 119 states and 1 of 15 tops were new or over 0.05 eV lower."], "sites": [{"site_under_the_outermost_atoms_Å": 0.0, "the_guest_lies": "in the site", "formation_energy_eV": {"rev-vdW-DF2": 0.1, "RPBE": 0.23, "BEEF-vdW": 0.16, "r²SCAN+rVV10": 0.19, "range": "0.13 eV, 76% of their mean size", "signs": "agree"}, "energy_over_that_at_4.5_Å_eV": {"rev-vdW-DF2": -1.35, "RPBE": -1.28, "BEEF-vdW": -1.37, "r²SCAN+rVV10": -1.36, "range": "0.09 eV, 7% of their mean size", "signs": "agree"}, "in_rev-vdW-DF2": {"move_off_the_site_Å": 0.61, "height_over_the_clean_face's_outermost_atoms_Å": 0.61, "nearest_neighbours_Å": {"Si": [2.63, 2.66, 2.66, 3.07], "Mo": [2.82, 2.83, 2.83]}, "bader_charge_e": 1.43, "largest_move_of_a_film_atom_Å": 0.13, "it_and_its_neighbours_Å": "Mg 0.00 0.00 0.61; Si 1.27 -2.21 -0.03; Si -2.58 0.03 -0.03; Si 1.27 2.25 -0.03; Mo -1.37 2.37 -0.09; Mo 2.75 0.00 -0.08; Mo -1.38 -2.38 -0.08; Si -0.65 1.13 -2.18"}}, {"site_under_the_outermost_atoms_Å": 2.3, "the_guest_lies": "in the site", "formation_energy_eV": {"rev-vdW-DF2": 1.53, "RPBE": 1.59, "BEEF-vdW": 1.58, "r²SCAN+rVV10": 1.62, "range": "0.09 eV, 6% of their mean size", "signs": "agree"}, "energy_over_that_at_4.5_Å_eV": {"rev-vdW-DF2": 0.08, "RPBE": 0.08, "BEEF-vdW": 0.05, "r²SCAN+rVV10": 0.07, "range": "0.03 eV, of values near zero", "signs": "agree"}, "in_rev-vdW-DF2": {"move_off_the_site_Å": 0.05, "height_over_the_clean_face's_outermost_atoms_Å": -2.24, "nearest_neighbours_Å": {"Si": [2.58, 2.64, 2.64, 2.65, 2.67, 3.1, 3.1], "Mo": [2.68, 2.71, 2.71, 2.71, 2.75]}, "bader_charge_e": 1.48, "largest_move_of_a_film_atom_Å": 0.19, "it_and_its_neighbours_Å": "Mg 0.00 0.00 -2.24; Si 1.29 -2.24 -2.23; Si -2.64 0.01 -2.26; Si 1.32 2.29 -2.26; Si -0.66 1.14 -4.54; Si -0.68 1.18 0.06; Mo -1.34 2.32 -2.27; Mo 2.71 -0.03 -2.30; Mo -1.33 -2.36 -2.30; Mo 0.71 -1.24 0.07; Mo 0.68 -1.19 -4.62; Si 1.94 1.04 -0.05; Si -1.87 -1.16 -0.05"}}, {"site_under_the_outermost_atoms_Å": 4.5, "the_guest_lies": "in the site", "formation_energy_eV": {"rev-vdW-DF2": 1.45, "RPBE": 1.51, "BEEF-vdW": 1.53, "r²SCAN+rVV10": 1.55, "range": "0.10 eV, 7% of their mean size", "signs": "agree"}, "in_rev-vdW-DF2": {"move_off_the_site_Å": 0.05, "height_over_the_clean_face's_outermost_atoms_Å": -4.53, "nearest_neighbours_Å": {"Si": [2.61, 2.63, 2.63, 2.63, 2.65, 3.18, 3.18, 3.18, 3.18], "Mo": [2.68, 2.71, 2.72, 2.72, 2.74]}, "bader_charge_e": 1.48, "largest_move_of_a_film_atom_Å": 0.12, "it_and_its_neighbours_Å": "Mg 0.00 0.00 -4.53; Si 1.30 -2.26 -4.54; Si -2.63 -0.01 -4.54; Si 1.33 2.27 -4.54; Si -0.66 1.14 -6.81; Si -0.66 1.14 -2.23; Mo -1.34 2.32 -4.54; Mo 0.69 -1.20 -2.19; Mo -1.33 -2.37 -4.54; Mo 2.72 -0.03 -4.54; Mo 0.69 -1.20 -6.89; Si -1.91 -1.16 -6.78; Si 1.96 1.07 -6.78; Si -1.91 -1.18 -2.27; Si 1.97 1.06 -2.27"}}], "run_times": ["rev-vdW-DF2 single points on a crystal at several volumes in VASP, 3 runs (2 to 3 atoms): 395 to 495 s each on 16 vCPUs (AMD EPYC).", "RPBE single points on a crystal at several volumes in VASP, 3 runs (2 to 3 atoms): 23 to 72 s each on 16 vCPUs (AMD EPYC).", "BEEF-vdW single points on a crystal at several volumes in VASP, 3 runs (2 to 3 atoms): 395 to 454 s each on 16 vCPUs (AMD EPYC).", "r²SCAN+rVV10 single points on a crystal at several volumes in VASP, 3 runs (2 to 3 atoms): 168 to 568 s each on 16 vCPUs (AMD EPYC).", "a search with the learned potential PET-MAD, 4 runs (54 atoms): 43 to 51 s each on 16 vCPUs (AMD EPYC).", "rev-vdW-DF2 relaxation of a slab in VASP, with the learned potential PET-MAD choosing the steps, 5 runs (54 atoms): 353 to 579 s each on 16 vCPUs (AMD EPYC, Intel Xeon).", "rev-vdW-DF2 single point on a slab in VASP, with Bader's charges by critic2, 4 runs (54 atoms): 359 to 617 s each on 16 vCPUs (AMD EPYC, Intel Xeon).", "RPBE, BEEF-vdW and r²SCAN+rVV10 single points on a slab in VASP, 4 runs (54 atoms): 2,091 to 2,346 s each on 16 vCPUs (AMD EPYC, Intel Xeon).", "rev-vdW-DF2 test for spin in VASP, 4 runs (54 atoms): 1,080 to 5,185 s each on 16 vCPUs (AMD EPYC, Intel Xeon)."]}